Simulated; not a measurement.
{"pair": "Na–Re", "atomic_numbers": [11, 75], "series": ["Short-range repulsion between Na and another atom", "Short-range repulsion between Re and another atom"], "about": "The energy of two neutral atoms as they're pushed together, over that of the separate atoms in the same method. It sets how an ion scatters and slows in plasma etching, sputtering and implantation. Each value is that of the lowest electronic state found with the nuclei at rest. A real collision can be too fast to stay in that state, and can eject electrons, and in a solid the neighbours change the last few eV.", "method": "All-electron calculations in PySCF, spin-unrestricted, with scalar relativity (spin-free X2C), Gaussian nuclei, density fitting and no spin–orbit coupling. The basis is Dyall's uncontracted all-electron triple-zeta one, to which we added even-tempered diffuse functions, and d and f functions in its gaps. It has no counterpoise correction. Of the functionals, r²SCAN is the main one, and only ωB97M-V has a term for dispersion.", "search": "At each distance r²SCAN searched the spins and the numbers of filled σ, π, δ and φ orbitals, in the like double-zeta basis, with real orbitals and the symmetry C2v. It moved one electron at a time, tried the neighbouring distances' configurations and orbitals, and tried opposite spins on the two atoms. The other methods ranked up to twelve of its configurations within 2 eV of its lowest, in that basis. Its own lowest few and each of theirs were then run in the triple-zeta basis, where each method gives its lowest. They all start from r²SCAN's orbitals, so they can miss a state that it puts higher or lacks, as where Hartree–Fock would part the two spins further, or slide into another of the same symmetry. No solution's stability was tested, so one may be a saddle point, and too high. For each free atom, up to eight within 2 eV were run in every method. A d-block atom was also run from every high-spin filling of its s and d orbitals, and of their hybrids. Under about 100 eV, Hartree–Fock then made a like search of its own for the pair, and gives the lower of its two results. MP2 and CCSD(T) weren't run on that search's states.", "correlated_methods": "CCSD(T) is unrestricted MP2 in the triple-zeta basis, plus the difference between CCSD(T) and MP2 in the double-zeta one, without its highest empty orbitals. For the pair it's the lowest over the configurations that are lowest in r²SCAN, ωB97M-V or MP2. A run with an amplitude over 0.6 has broken down, and isn't counted, for the pair or for an atom. CCSD(T) also needs the same Hartree–Fock determinant in both bases. So under 100 eV it isn't given where a jump in the difference between their MP2 correlation energies suggests otherwise, as at about 0.2% of points. MP2 and CCSD(T) correlate the outer 38 of the 86 electrons, and are given only at distances where a gap still lies between those and the rest. In MP2 tests of four heavy pairs that freeze shallow shells, that raised the repulsion by up to 4% at 20 to 110 eV, and by up to 16% at a few eV.", "formulas": "ZBL, Kr–C and Molière aren't calculations of this pair. They're the general screened Coulomb formulas that simulators of sputtering and implantation use, with the last two on Firsov's screening length, as in SDTrimSP's manual (Mutzke et al., report IPP 2019-02).", "numerical_checks": "A sample of 89 pairs was searched again, about twice as widely. Atoms with open d shells are the hardest to search, and there is one such atom in 39 of those pairs, and two in 14. Of the sample's 1845 distances, the second search was over 0.05 eV lower at 5 (at worst by 0.08 eV, for Mg–La at 2.2 Å, or 4% of its energy of 2.11 eV), and the first at 4 (at worst by 0.12 eV, for Br–Zr at 2 Å, or 7.1% of its energy of -1.67 eV). At 24 test geometries of 12 pairs, a much finer grid, exact integrals on the same density, and dropping fewer nearly dependent functions each moved r²SCAN's repulsion by at most 0.004 eV, and at most 0.7%.", "lab_check": "This sort of pair hasn't been checked against measurements, which we have only for pairs of noble gases. Pairs of noble gases missed our check against 26 curves of 14 pairs, which were fitted to the scattering of fast beams between 1954 and 1974, and mostly come from one review (Leonas, Sov. Phys. Usp. 15, 266 (1973)). At the middles of those curves, from 0.4 to 78 eV, r²SCAN's closest approach is off by a mean 5.4% (the mark was 5%, the signed mean is +3.7% and the worst 13%), CCSD(T)'s by 5.4% and the ZBL formula's by 9.7%. In its changes between pairs, of a mean 0.61 Å, r²SCAN is off by 21% (the mark was a third), with the right sign in 219 of the 222 over 0.1 Å.", "doubts": ["All the methods lack spin–orbit coupling, which is strong in Re. In rough tests of six pairs with W, Pt, Pb or Bi (smeared r²SCAN without spin, in the double-zeta basis), it raised the repulsion by 8 to 48% at 2 to 5 eV, and moved it by up to 5% near 35 eV, and by at most 0.6% over 200 eV. So the last few eV are probably too low, and the free atom's spin needn't be the real one's.", "Some of these results are doubtful; see the notes after them."], "free_atoms_in_r²SCAN": {"Na": {"spin": 1, "highest_filled_level_eV": -3.11}, "Re": {"spin": 5, "highest_filled_level_eV": -4.91}}, "energies_eV": [{"distance_Å": 0.25, "r²SCAN": 7864.4, "LDA": 7852.1, "PBE0": 7862.9, "ωB97M-V": 7865.7, "Hartree–Fock": 7868.8, "ZBL": 8571.4, "Kr–C": 8050.6, "Molière": 8109.5}, {"distance_Å": 0.3, "r²SCAN": 5011.5, "LDA": 5002.3, "PBE0": 5010.0, "ωB97M-V": 5012.3, "Hartree–Fock": 5013.1, "MP2": 5007.2, "CCSD(T)": 5008.7, "ZBL": 5553.4, "Kr–C": 5218.9, "Molière": 5460.3}, {"distance_Å": 0.35, "r²SCAN": 3337.5, "LDA": 3329.7, "PBE0": 3336.5, "ωB97M-V": 3338.2, "Hartree–Fock": 3339.3, "MP2": 3332.7, "CCSD(T)": 3334.4, "ZBL": 3755.9, "Kr–C": 3524.5, "Molière": 3846.3}, {"distance_Å": 0.4, "r²SCAN": 2316.9, "LDA": 2309.8, "PBE0": 2316.2, "ωB97M-V": 2317.8, "Hartree–Fock": 2319.8, "MP2": 2312.6, "CCSD(T)": 2314.5, "ZBL": 2626.9, "Kr–C": 2456.1, "Molière": 2796.2}, {"distance_Å": 0.45, "r²SCAN": 1656.8, "LDA": 1650.2, "PBE0": 1656.2, "ωB97M-V": 1657.7, "Hartree–Fock": 1660.5, "MP2": 1653.2, "CCSD(T)": 1654.9, "ZBL": 1887.5, "Kr–C": 1755.4, "Molière": 2079.2}, {"distance_Å": 0.5, "r²SCAN": 1204.4, "LDA": 1198.4, "PBE0": 1203.9, "ωB97M-V": 1205.2, "Hartree–Fock": 1207.9, "MP2": 1201.2, "CCSD(T)": 1202.8, "ZBL": 1386.5, "Kr–C": 1281.1, "Molière": 1572.1}, {"distance_Å": 0.6, "r²SCAN": 654.8, "LDA": 650.3, "PBE0": 654.5, "ωB97M-V": 655.5, "Hartree–Fock": 657.5, "MP2": 652.3, "CCSD(T)": 653.4, "ZBL": 787.9, "Kr–C": 717.7, "Molière": 930.9}, {"distance_Å": 0.7, "r²SCAN": 376.6, "LDA": 372.9, "PBE0": 376.5, "ωB97M-V": 377.1, "Hartree–Fock": 379.1, "MP2": 374.9, "CCSD(T)": 375.6, "ZBL": 471.8, "Kr–C": 423.7, "Molière": 569.3}, {"distance_Å": 0.8, "r²SCAN": 231.2, "LDA": 227.8, "PBE0": 231.0, "ωB97M-V": 231.5, "Hartree–Fock": 233.9, "MP2": 230.2, "CCSD(T)": 230.6, "ZBL": 293.7, "Kr–C": 260.0, "Molière": 356.0}, {"distance_Å": 0.9, "r²SCAN": 148.5, "LDA": 145.1, "PBE0": 148.5, "ωB97M-V": 149.0, "Hartree–Fock": 152.6, "MP2": 147.9, "CCSD(T)": 148.5, "ZBL": 188.4, "Kr–C": 164.3, "Molière": 226.2}, {"distance_Å": 1.0, "r²SCAN": 96.42, "LDA": 93.53, "PBE0": 96.57, "ωB97M-V": 97.14, "Hartree–Fock": 101.3, "MP2": 96.33, "CCSD(T)": 96.85, "ZBL": 123.8, "Kr–C": 106.2, "Molière": 145.6}, {"distance_Å": 1.1, "r²SCAN": 63.03, "LDA": 60.53, "PBE0": 63.24, "ωB97M-V": 63.75, "Hartree–Fock": 67.71, "MP2": 63.02, "CCSD(T)": 63.52, "ZBL": 83.15, "Kr–C": 69.73, "Molière": 94.66}, {"distance_Å": 1.2, "r²SCAN": 41.75, "LDA": 39.6, "PBE0": 41.98, "ωB97M-V": 42.41, "Hartree–Fock": 46.08, "MP2": 41.79, "CCSD(T)": 42.2, "ZBL": 56.87, "Kr–C": 46.4, "Molière": 62.06}, {"distance_Å": 1.3, "r²SCAN": 27.9, "LDA": 26.21, "PBE0": 28.21, "ωB97M-V": 28.54, "Hartree–Fock": 31.77, "MP2": 28.26, "CCSD(T)": 28.46, "ZBL": 39.56, "Kr–C": 31.19, "Molière": 40.97}, {"distance_Å": 1.4, "r²SCAN": 18.76, "LDA": 17.09, "PBE0": 18.93, "ωB97M-V": 19.12, "Hartree–Fock": 22.18, "MP2": 19.1, "CCSD(T)": 19.14, "ZBL": 27.94, "Kr–C": 21.14, "Molière": 27.21}, {"distance_Å": 1.5, "r²SCAN": 12.77, "LDA": 11.33, "PBE0": 12.97, "ωB97M-V": 13.11, "Hartree–Fock": 15.96, "MP2": 13.17, "CCSD(T)": 13.13, "ZBL": 20.01, "Kr–C": 14.42, "Molière": 18.16}, {"distance_Å": 1.6, "r²SCAN": 8.97, "LDA": 7.744, "PBE0": 9.207, "ωB97M-V": 9.315, "Hartree–Fock": 11.6, "MP2": 9.429, "CCSD(T)": 9.335, "ZBL": 14.52, "Kr–C": 9.887, "Molière": 12.18}, {"distance_Å": 1.8, "r²SCAN": 4.445, "LDA": 3.706, "PBE0": 4.693, "ωB97M-V": 4.861, "Hartree–Fock": 6.566, "MP2": 5.115, "CCSD(T)": 4.921, "ZBL": 7.917, "Kr–C": 4.711, "Molière": 5.537}, {"distance_Å": 2.0, "r²SCAN": 1.995, "LDA": 1.399, "PBE0": 2.236, "ωB97M-V": 2.414, "Hartree–Fock": 3.95, "MP2": 2.892, "CCSD(T)": 2.531, "ZBL": 4.488, "Kr–C": 2.276, "Molière": 2.549}, {"distance_Å": 2.2, "r²SCAN": 0.694, "LDA": 0.194, "PBE0": 0.93, "ωB97M-V": 1.134, "Hartree–Fock": 2.327, "MP2": 1.633, "CCSD(T)": 1.29, "ZBL": 2.626, "Kr–C": 1.111, "Molière": 1.185}, {"distance_Å": 2.4, "r²SCAN": 0.027, "LDA": -0.395, "PBE0": 0.261, "ωB97M-V": 0.491, "Hartree–Fock": 1.326, "MP2": 0.79, "ZBL": 1.575, "Kr–C": 0.547, "Molière": 0.556}, {"distance_Å": 2.6, "r²SCAN": -0.268, "LDA": -0.696, "PBE0": -0.032, "ωB97M-V": 0.152, "Hartree–Fock": 0.71, "MP2": 0.285, "CCSD(T)": 0.238, "ZBL": 0.963, "Kr–C": 0.271, "Molière": 0.262}], "closest_approach": {"about": "The turning point of a head-on collision with that energy in the centre-of-mass frame, by interpolating each method's energies.", "values": [{"energy_eV": 1, "distance_Å": {"r²SCAN": 2.14, "LDA": 2.053, "PBE0": 2.185, "ωB97M-V": 2.232, "Hartree–Fock": 2.493, "MP2": 2.341, "ZBL": 2.585, "Kr–C": 2.23, "Molière": 2.245}, "formulas'_errors_in_%_of_r²SCAN's_distance": {"ZBL": 20.8, "Kr–C": 4.2, "Molière": 4.9}, "of_the_methods_but_Hartree–Fock": {"spread_in_%_of_r²SCAN's_distance": 13.5, "against_ZBL": "all stop the atoms closer together"}}, {"energy_eV": 3, "distance_Å": {"r²SCAN": 1.903, "LDA": 1.85, "PBE0": 1.924, "ωB97M-V": 1.939, "Hartree–Fock": 2.105, "MP2": 1.987, "CCSD(T)": 1.949, "ZBL": 2.149, "Kr–C": 1.924, "Molière": 1.958}, "formulas'_errors_in_%_of_r²SCAN's_distance": {"ZBL": 13.0, "Kr–C": 1.1, "Molière": 2.9}, "of_the_methods_but_Hartree–Fock": {"spread_in_%_of_r²SCAN's_distance": 7.2, "against_ZBL": "all stop the atoms closer together"}}, {"energy_eV": 10, "distance_Å": {"r²SCAN": 1.569, "LDA": 1.532, "PBE0": 1.576, "ωB97M-V": 1.579, "Hartree–Fock": 1.649, "MP2": 1.582, "CCSD(T)": 1.579, "ZBL": 1.721, "Kr–C": 1.597, "Molière": 1.65}, "formulas'_errors_in_%_of_r²SCAN's_distance": {"ZBL": 9.7, "Kr–C": 1.8, "Molière": 5.1}, "of_the_methods_but_Hartree–Fock": {"spread_in_%_of_r²SCAN's_distance": 3.2, "against_ZBL": "all stop the atoms closer together"}}, {"energy_eV": 30, "distance_Å": {"r²SCAN": 1.282, "LDA": 1.267, "PBE0": 1.285, "ωB97M-V": 1.287, "Hartree–Fock": 1.316, "MP2": 1.285, "CCSD(T)": 1.287, "ZBL": 1.379, "Kr–C": 1.31, "Molière": 1.376}, "formulas'_errors_in_%_of_r²SCAN's_distance": {"ZBL": 7.6, "Kr–C": 2.2, "Molière": 7.3}, "of_the_methods_but_Hartree–Fock": {"spread_in_%_of_r²SCAN's_distance": 1.6, "against_ZBL": "all stop the atoms closer together"}}, {"energy_eV": 100, "distance_Å": {"r²SCAN": 0.991, "LDA": 0.985, "PBE0": 0.992, "ωB97M-V": 0.993, "Hartree–Fock": 1.003, "MP2": 0.991, "CCSD(T)": 0.992, "ZBL": 1.053, "Kr–C": 1.014, "Molière": 1.087}, "formulas'_errors_in_%_of_r²SCAN's_distance": {"ZBL": 6.2, "Kr–C": 2.3, "Molière": 9.6}, "of_the_methods_but_Hartree–Fock": {"spread_in_%_of_r²SCAN's_distance": 0.9, "against_ZBL": "all stop the atoms closer together"}}, {"energy_eV": 300, "distance_Å": {"r²SCAN": 0.745, "LDA": 0.743, "PBE0": 0.745, "ωB97M-V": 0.745, "Hartree–Fock": 0.747, "MP2": 0.744, "CCSD(T)": 0.745, "ZBL": 0.795, "Kr–C": 0.77, "Molière": 0.837}, "formulas'_errors_in_%_of_r²SCAN's_distance": {"ZBL": 6.7, "Kr–C": 3.3, "Molière": 12.4}, "of_the_methods_but_Hartree–Fock": {"spread_in_%_of_r²SCAN's_distance": 0.4, "against_ZBL": "all stop the atoms closer together"}}, {"energy_eV": 1000, "distance_Å": {"r²SCAN": 0.53, "LDA": 0.529, "PBE0": 0.53, "ωB97M-V": 0.53, "Hartree–Fock": 0.53, "MP2": 0.529, "CCSD(T)": 0.529, "ZBL": 0.557, "Kr–C": 0.541, "Molière": 0.586}, "formulas'_errors_in_%_of_r²SCAN's_distance": {"ZBL": 5.1, "Kr–C": 2.2, "Molière": 10.6}, "of_the_methods_but_Hartree–Fock": {"spread_in_%_of_r²SCAN's_distance": 0.2, "against_ZBL": "all stop the atoms closer together"}}, {"energy_eV": 3000, "distance_Å": {"r²SCAN": 0.3641, "LDA": 0.3638, "PBE0": 0.3641, "ωB97M-V": 0.3641, "Hartree–Fock": 0.3642, "MP2": 0.3639, "CCSD(T)": 0.364, "ZBL": 0.3809, "Kr–C": 0.3718, "Molière": 0.3886}, "formulas'_errors_in_%_of_r²SCAN's_distance": {"ZBL": 4.6, "Kr–C": 2.1, "Molière": 6.7}, "of_the_methods_but_Hartree–Fock": {"spread_in_%_of_r²SCAN's_distance": 0.1, "against_ZBL": "all stop the atoms closer together"}}]}, "momentum_transfer_cross_section": {"about": "The classical scattering integral of 1 − cos θ over the impact area, at that energy in the centre-of-mass frame, by our own quadrature. A calculated curve counts only where it's positive, so the pair's attraction is left out. The nuclear stopping is the energy that the moving atom loses to one at rest, integrated over the impact area, and so is that area times half its loss in a head-on collision. It's for the elements' mean masses, and leaves out electronic stopping.", "values": [{"energy_eV": 100, "area_Å²": {"r²SCAN": 3.63, "LDA": 3.57, "PBE0": 3.63, "ωB97M-V": 3.64, "MP2": 3.62, "CCSD(T)": 3.63, "ZBL": 4.11, "Kr–C": 3.79, "Molière": 4.3}, "formulas'_errors_in_%_of_r²SCAN's_area": {"ZBL": 13.2, "Kr–C": 4.4, "Molière": 18.3}, "nuclear_stopping": {"Na on Re": {"energy_in_the_laboratory_eV": 112, "eV_Å²": {"r²SCAN": 79.8, "ZBL": 90.3}}, "Re on Na": {"energy_in_the_laboratory_eV": 910, "eV_Å²": {"r²SCAN": 646.0, "ZBL": 732.0}}}}, {"energy_eV": 300, "area_Å²": {"r²SCAN": 2.14, "LDA": 2.12, "PBE0": 2.14, "ωB97M-V": 2.14, "MP2": 2.13, "CCSD(T)": 2.13, "ZBL": 2.41, "Kr–C": 2.26, "Molière": 2.65}, "formulas'_errors_in_%_of_r²SCAN's_area": {"ZBL": 12.9, "Kr–C": 5.7, "Molière": 23.9}, "nuclear_stopping": {"Na on Re": {"energy_in_the_laboratory_eV": 337, "eV_Å²": {"r²SCAN": 141.0, "ZBL": 159.0}}, "Re on Na": {"energy_in_the_laboratory_eV": 2730, "eV_Å²": {"r²SCAN": 1140.0, "ZBL": 1290.0}}}}, {"energy_eV": 1000, "area_Å²": {"r²SCAN": 1.1, "LDA": 1.1, "PBE0": 1.1, "ωB97M-V": 1.1, "MP2": 1.1, "CCSD(T)": 1.1, "ZBL": 1.23, "Kr–C": 1.16, "Molière": 1.38}, "formulas'_errors_in_%_of_r²SCAN's_area": {"ZBL": 12.1, "Kr–C": 5.8, "Molière": 25.4}, "nuclear_stopping": {"Na on Re": {"energy_in_the_laboratory_eV": 1123, "eV_Å²": {"r²SCAN": 242.0, "ZBL": 271.0}}, "Re on Na": {"energy_in_the_laboratory_eV": 9100, "eV_Å²": {"r²SCAN": 1960.0, "ZBL": 2200.0}}}}, {"energy_eV": 3000, "area_Å²": {"r²SCAN": 0.553, "LDA": 0.552, "PBE0": 0.553, "ωB97M-V": 0.553, "MP2": 0.552, "CCSD(T)": 0.552, "ZBL": 0.606, "Kr–C": 0.577, "Molière": 0.656}, "formulas'_errors_in_%_of_r²SCAN's_area": {"ZBL": 9.7, "Kr–C": 4.3, "Molière": 18.6}, "nuclear_stopping": {"Na on Re": {"energy_in_the_laboratory_eV": 3370, "eV_Å²": {"r²SCAN": 365.0, "ZBL": 400.0}}, "Re on Na": {"energy_in_the_laboratory_eV": 27299, "eV_Å²": {"r²SCAN": 2950.0, "ZBL": 3240.0}}}}]}, "electronic_states": {"about": "In r²SCAN. The screening is the energy as a share of the bare nuclei's repulsion. The spin is the excess of electrons with one spin over those with the other, or 2S. Where S² is well over S(S + 1), the determinant mixes several spin states, and its spin needn't be the true ground state's. Other methods' spins are given where their lowest configuration's differs. A dipole is positive if the second atom's end is. The next configuration's energy is over the lowest's, and is given only where one that was run lies within 1 eV. It has to differ in its numbers of σ, π, δ or φ electrons, or of doubly filled orbitals.", "values": [{"distance_Å": 0.25, "screening": 0.166, "electrons": "30 σ, 36 π, 16 δ, 4 φ", "spin": 0, "S²": 0.0, "highest_filled_level_eV": -5.67, "dipole_D": 1.51, "next_configuration_eV": 0.82, "starts_tried": 7}, {"distance_Å": 0.3, "screening": 0.127, "electrons": "32 σ, 34 π, 16 δ, 4 φ", "spin": 2, "S²": 2.02, "highest_filled_level_eV": -5.62, "dipole_D": -0.02, "starts_tried": 11}, {"distance_Å": 0.35, "screening": 0.0983, "electrons": "32 σ, 34 π, 16 δ, 4 φ", "spin": 2, "S²": 2.01, "highest_filled_level_eV": -5.39, "dipole_D": -0.54, "next_configuration_eV": 0.93, "starts_tried": 11}, {"distance_Å": 0.4, "screening": 0.078, "electrons": "32 σ, 34 π, 16 δ, 4 φ", "spin": 2, "S²": 2.01, "highest_filled_level_eV": -5.12, "dipole_D": -1.12, "next_configuration_eV": 0.52, "starts_tried": 10}, {"distance_Å": 0.45, "screening": 0.0628, "electrons": "32 σ, 34 π, 16 δ, 4 φ", "spin": 2, "S²": 2.03, "highest_filled_level_eV": -4.85, "dipole_D": -2.26, "next_configuration_eV": 0.2, "starts_tried": 15}, {"distance_Å": 0.5, "screening": 0.0507, "electrons": "32 σ, 34 π, 16 δ, 4 φ", "spin": 2, "S²": 2.07, "highest_filled_level_eV": -4.38, "dipole_D": -3.85, "spin_in_other_methods": {"Hartree–Fock": 4}, "next_configuration_eV": 0.09, "starts_tried": 17}, {"distance_Å": 0.6, "screening": 0.0331, "electrons": "32 σ, 34 π, 16 δ, 4 φ", "spin": 2, "S²": 2.19, "highest_filled_level_eV": -5.32, "dipole_D": 0.19, "starts_tried": 13}, {"distance_Å": 0.7, "screening": 0.0222, "electrons": "32 σ, 34 π, 16 δ, 4 φ", "spin": 2, "S²": 2.12, "highest_filled_level_eV": -4.79, "dipole_D": 0.53, "next_configuration_eV": 0.86, "starts_tried": 15}, {"distance_Å": 0.8, "screening": 0.0156, "electrons": "32 σ, 34 π, 16 δ, 4 φ", "spin": 2, "S²": 2.06, "highest_filled_level_eV": -4.37, "dipole_D": 0.42, "next_configuration_eV": 0.39, "starts_tried": 14}, {"distance_Å": 0.9, "screening": 0.0113, "electrons": "33 σ, 33 π, 16 δ, 4 φ", "spin": 2, "S²": 2.02, "highest_filled_level_eV": -3.6, "dipole_D": 0.93, "next_configuration_eV": 0.03, "starts_tried": 16}, {"distance_Å": 1.0, "screening": 0.00812, "electrons": "32 σ, 34 π, 16 δ, 4 φ", "spin": 2, "S²": 2.03, "highest_filled_level_eV": -3.07, "dipole_D": -3.65, "starts_tried": 20}, {"distance_Å": 1.1, "screening": 0.00584, "electrons": "32 σ, 34 π, 16 δ, 4 φ", "spin": 2, "S²": 2.02, "highest_filled_level_eV": -3.52, "dipole_D": -3.1, "starts_tried": 18}, {"distance_Å": 1.2, "screening": 0.00422, "electrons": "32 σ, 34 π, 16 δ, 4 φ", "spin": 2, "S²": 2.02, "highest_filled_level_eV": -3.07, "dipole_D": -2.85, "next_configuration_eV": 0.37, "starts_tried": 21}, {"distance_Å": 1.3, "screening": 0.00305, "electrons": "32 σ, 35 π, 15 δ, 4 φ", "spin": 2, "S²": 2.02, "highest_filled_level_eV": -3.01, "dipole_D": -2.99, "next_configuration_eV": 0.36, "starts_tried": 20}, {"distance_Å": 1.4, "screening": 0.00221, "electrons": "32 σ, 36 π, 14 δ, 4 φ", "spin": 2, "S²": 2.08, "highest_filled_level_eV": -3.31, "dipole_D": -2.92, "next_configuration_eV": 0.16, "starts_tried": 25}, {"distance_Å": 1.5, "screening": 0.00161, "electrons": "32 σ, 36 π, 14 δ, 4 φ", "spin": 2, "S²": 2.1, "highest_filled_level_eV": -3.57, "dipole_D": -2.97, "spin_in_other_methods": {"Hartree–Fock": 4}, "next_configuration_eV": 0.46, "starts_tried": 21}, {"distance_Å": 1.6, "screening": 0.00121, "electrons": "32 σ, 36 π, 14 δ, 4 φ", "spin": 2, "S²": 2.14, "highest_filled_level_eV": -3.74, "dipole_D": -3.15, "spin_in_other_methods": {"Hartree–Fock": 4}, "next_configuration_eV": 0.35, "starts_tried": 22}, {"distance_Å": 1.8, "screening": 0.000674, "electrons": "33 σ, 35 π, 14 δ, 4 φ", "spin": 4, "S²": 6.13, "highest_filled_level_eV": -3.42, "dipole_D": -3.76, "next_configuration_eV": 0.44, "starts_tried": 17}, {"distance_Å": 2.0, "screening": 0.000336, "electrons": "33 σ, 35 π, 14 δ, 4 φ", "spin": 4, "S²": 6.13, "highest_filled_level_eV": -3.15, "dipole_D": -3.77, "spin_in_other_methods": {"Hartree–Fock": 6}, "next_configuration_eV": 0.57, "starts_tried": 16}, {"distance_Å": 2.2, "screening": 0.000129, "electrons": "33 σ, 35 π, 14 δ, 4 φ", "spin": 4, "S²": 6.14, "highest_filled_level_eV": -2.87, "dipole_D": -4.01, "spin_in_other_methods": {"Hartree–Fock": 6}, "next_configuration_eV": 0.42, "starts_tried": 18}, {"distance_Å": 2.4, "screening": 5.45e-06, "electrons": "33 σ, 35 π, 14 δ, 4 φ", "spin": 4, "S²": 6.17, "highest_filled_level_eV": -2.63, "dipole_D": -4.32, "spin_in_other_methods": {"Hartree–Fock": 6, "MP2": 6}, "next_configuration_eV": 0.26, "starts_tried": 22}, {"distance_Å": 2.6, "screening": -5.86e-05, "electrons": "33 σ, 35 π, 14 δ, 4 φ", "spin": 4, "S²": 6.22, "highest_filled_level_eV": -2.45, "dipole_D": -4.67, "spin_in_other_methods": {"Hartree–Fock": 6, "MP2": 6, "CCSD(T)": 6}, "next_configuration_eV": 0.12, "starts_tried": 23}]}, "convergence_with_the_basis": [{"distance_Å": 0.35, "r²SCAN_eV": {"double_zeta": 3370.2, "triple_zeta": 3337.5, "quadruple_zeta": 3333.5}, "triple_over_quadruple_in_%": 0.1}, {"distance_Å": 0.7, "r²SCAN_eV": {"double_zeta": 382.0, "triple_zeta": 376.6, "quadruple_zeta": 375.9}, "triple_over_quadruple_in_%": 0.2}, {"distance_Å": 1.3, "r²SCAN_eV": {"double_zeta": 28.32, "triple_zeta": 27.9, "quadruple_zeta": 27.79}, "triple_over_quadruple_in_%": 0.4}, {"distance_Å": 2.0, "r²SCAN_eV": {"double_zeta": 2.047, "triple_zeta": 1.995, "quadruple_zeta": 1.979}, "triple_over_quadruple_in_%": 0.8}], "against_VASP": {"about": "How close VASP's PAW files can come. These are other runs than those above: r²SCAN without spin and with Fermi smearing of 0.3 eV, for the pair and its atoms, so that both codes treat spin and occupations alike. The values are free energies. VASP had its PBE-made files, a cubic box of 11 Å and the stated cutoff. Its error is against PySCF with all electrons, and includes those of its frozen cores, its overlapping spheres, its cutoff and its box, and that of PySCF's basis. The box's reached 3.5% in tests with Cs, at 3 eV. VASP's error is given as a percentage only where the all-electron repulsion is over 3 eV. A null is a run that didn't converge or finish, as VASP's may not where its spheres overlap far.", "values": [{"distance_Å": 0.9, "all_electrons_eV": 145.3, "VASP_eV": {"Na and Re at 400 eV": 3.126, "Na_pv and Re_pv at 400 eV": 140.5, "Na_sv_GW and Re_sv_GW at 900 eV": 186.5}, "error_in_%": {"Na and Re at 400 eV": -97.8, "Na_pv and Re_pv at 400 eV": -3.3, "Na_sv_GW and Re_sv_GW at 900 eV": 28.3}}, {"distance_Å": 1.0, "all_electrons_eV": 93.81, "VASP_eV": {"Na and Re at 400 eV": 4.029, "Na_pv and Re_pv at 400 eV": 88.7, "Na_sv_GW and Re_sv_GW at 900 eV": 112.5}, "error_in_%": {"Na and Re at 400 eV": -95.7, "Na_pv and Re_pv at 400 eV": -5.4, "Na_sv_GW and Re_sv_GW at 900 eV": 19.9}}, {"distance_Å": 1.1, "all_electrons_eV": 60.66, "VASP_eV": {"Na and Re at 400 eV": 5.628, "Na_pv and Re_pv at 400 eV": 56.27, "Na_sv_GW and Re_sv_GW at 900 eV": 67.99}, "error_in_%": {"Na and Re at 400 eV": -90.7, "Na_pv and Re_pv at 400 eV": -7.2, "Na_sv_GW and Re_sv_GW at 900 eV": 12.1}}, {"distance_Å": 1.2, "all_electrons_eV": 39.16, "VASP_eV": {"Na and Re at 400 eV": 6.671, "Na_pv and Re_pv at 400 eV": 35.66, "Na_sv_GW and Re_sv_GW at 900 eV": 41.65}, "error_in_%": {"Na and Re at 400 eV": -83.0, "Na_pv and Re_pv at 400 eV": -8.9, "Na_sv_GW and Re_sv_GW at 900 eV": 6.3}}, {"distance_Å": 1.3, "all_electrons_eV": 25.11, "VASP_eV": {"Na and Re at 400 eV": 6.583, "Na_pv and Re_pv at 400 eV": 22.74, "Na_sv_GW and Re_sv_GW at 900 eV": 25.93}, "error_in_%": {"Na and Re at 400 eV": -73.8, "Na_pv and Re_pv at 400 eV": -9.5, "Na_sv_GW and Re_sv_GW at 900 eV": 3.3}}, {"distance_Å": 1.4, "all_electrons_eV": 16.0, "VASP_eV": {"Na and Re at 400 eV": 5.701, "Na_pv and Re_pv at 400 eV": 14.71, "Na_sv_GW and Re_sv_GW at 900 eV": 16.44}, "error_in_%": {"Na and Re at 400 eV": -64.4, "Na_pv and Re_pv at 400 eV": -8.1, "Na_sv_GW and Re_sv_GW at 900 eV": 2.7}}, {"distance_Å": 1.5, "all_electrons_eV": 10.18, "VASP_eV": {"Na and Re at 400 eV": 4.55, "Na_pv and Re_pv at 400 eV": 9.632, "Na_sv_GW and Re_sv_GW at 900 eV": 10.61}, "error_in_%": {"Na and Re at 400 eV": -55.3, "Na_pv and Re_pv at 400 eV": -5.4, "Na_sv_GW and Re_sv_GW at 900 eV": 4.2}}, {"distance_Å": 1.6, "all_electrons_eV": 6.476, "VASP_eV": {"Na and Re at 400 eV": 3.416, "Na_pv and Re_pv at 400 eV": 6.337, "Na_sv_GW and Re_sv_GW at 900 eV": 6.901}, "error_in_%": {"Na and Re at 400 eV": -47.3, "Na_pv and Re_pv at 400 eV": -2.1, "Na_sv_GW and Re_sv_GW at 900 eV": 6.6}}, {"distance_Å": 1.8, "all_electrons_eV": 2.491, "VASP_eV": {"Na and Re at 400 eV": 1.566, "Na_pv and Re_pv at 400 eV": 2.541, "Na_sv_GW and Re_sv_GW at 900 eV": 2.749}}, {"distance_Å": 2.0, "all_electrons_eV": 0.507, "VASP_eV": {"Na and Re at 400 eV": 0.208, "Na_pv and Re_pv at 400 eV": 0.525, "Na_sv_GW and Re_sv_GW at 900 eV": 0.649}}, {"distance_Å": 2.2, "all_electrons_eV": -0.619, "VASP_eV": {"Na and Re at 400 eV": -0.727, "Na_pv and Re_pv at 400 eV": -0.622, "Na_sv_GW and Re_sv_GW at 900 eV": -0.528}}]}, "notes_on_the_results": {"doubts": ["CCSD(T) isn't given at 2.4 Å, where it probably missed its lowest state.", "At 2.2, 2.4 Å a coupled-cluster amplitude is over 0.25, so one determinant describes the pair poorly, and MP2 and CCSD(T) are less sure there."]}, "run_times": ["a free atom's levels in PySCF, in r²SCAN and then Hartree–Fock, to choose its frozen core, 2 runs (1 atoms): 3 to 19 s each on 16 vCPUs (AMD EPYC).", "all-electron runs of a free atom in PySCF: a search of its configurations in r²SCAN, and then LDA, PBE0, ωB97M-V, Hartree–Fock, MP2 and CCSD(T), 2 runs (1 atoms): 14 to 132 s each on 16 vCPUs (AMD EPYC).", "all-electron runs of the pair at each distance in PySCF: a search of its configurations in r²SCAN, and then LDA, PBE0, ωB97M-V, Hartree–Fock, MP2 and CCSD(T) (2 atoms): 6,228 s on 32 vCPUs (Intel Xeon).", "a search of the pair's configurations, in all-electron Hartree–Fock in PySCF (2 atoms): 4,806 s on 16 vCPUs (AMD EPYC).", "all-electron runs of a free atom in PySCF, from each high-spin filling of its s and d orbitals: r²SCAN, LDA, PBE0, ωB97M-V, Hartree–Fock, MP2 and CCSD(T) (1 atoms): 314 s on 16 vCPUs (Intel Xeon).", "all-electron r²SCAN single points without spin in PySCF, of the pair and its atoms (2 atoms): 170 s on 16 vCPUs (Intel Xeon)."]}